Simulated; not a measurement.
{"step": "Si• + HCl → Si–Cl + H", "site": "a dangling bond on Si, backed by two Si and one Ge (a model of the Pb1 centre)", "place": "1.0 Å into the Si₀.₇₅Ge₀.₂₅ from interface 1, strained Si₀.₇₅Ge₀.₂₅(001) under SiO₂", "stack": "SiO₂ on strained Si₀.₇₅Ge₀.₂₅(001)", "series": ["a molecule that passivates one dangling bond and frees an H atom (at H109, a dangling bond on Si, backed by two Si and one Ge (a model of the Pb1 centre)) in a stack of SiO₂ on strained Si₀.₇₅Ge₀.₂₅(001), by the molecule", "the step X• + HCl → X–Cl + H (X is the site's own atom), at the dangling bonds in a stack of SiO₂ on strained Si₀.₇₅Ge₀.₂₅(001)", "X• + HCl → X–Cl + H (X is the site's own atom), at the dangling bond that H109 leaves in a stack of SiO₂ on Si(001) (model 3), and in stacks of the same bonding, by the channel's share of Ge"], "model": "The clean cell has 208 atoms and is 10.9 × 10.9 Å in the plane. It repeats 18 Å of Si₀.₇₅Ge₀.₂₅ and 12 Å of amorphous SiO₂, with no vacuum. In the plane the Si₀.₇₅Ge₀.₂₅ has r²SCAN's lattice constant of Si (a = 5.444 Å). The alloy is ordered, but its atoms that bond to the film's anions are all Si, and so are those that bear H. Its band edges are those of a 16-atom cell of another order, which in r²SCAN lay within 0.06 eV (about 10% of the gap) of the mean of six random 64-atom ones. The film is one small, fully bonded network of about 2.2 g/cm³, which stands in for the glass. The channel's atoms with one, two and three bonds to O number 2, 5 and 2 at interface 1, and 2, 5 and 0 at interface 2. The cell has the bonds of a model of SiO₂ on Si(001). That is one of 48 networks that were annealed by switching bonds under a model of springs, with six H atoms on chosen sorts of site. The learned potential PET-MAD relaxed the lowest, and r²SCAN chose among eight for a low energy, a clean gap, a small field in the channel and a usual density. The cell was aged until 47 anneals and pushes with PET-MAD proposed nothing that r²SCAN put 0.01 eV lower. r²SCAN then relaxed its atoms and its period. A real interface has many local structures, and this is only one. The disorder of so small a cell leaves a built-in field of about 0.5 V/nm in the film, in HSE06, which shifts its levels with depth. The alloy's order has two planes of pure Si and two of half Ge in turn, which a trend with depth will follow. The three planes beside interface 2 have no Ge.", "method": "Plane-wave PAW DFT in our DFT code, with waves that fade out about a cutoff of 510 eV and end at 561, the one k-point (¼, ¼, ¼) and 0.01 eV of Gaussian smearing. A model of springs sketched routes for this step, with its possible partners and the sides from which they meet. A learned potential followed those, and proposed 2 routes. The meta-GGA r²SCAN took a single point at each one's top, and relaxed the ends of each, with all atoms free in a fixed lattice. It ran a climbing-image nudged elastic band of five inner images on 2 of them, and the one with about the lowest top is given, with a preference for the named bonds and for low ends. That path dipped under an end, so it was run again from the dip. The screened hybrid HSE06 then relaxed that route's ends and band again. The values in the double range-separated hybrid HISS and the long-range corrected hybrid LC-ωPBE are single points on HSE06's structures. The values in r²SCAN+rVV10 and the GGA RPBE are single points on r²SCAN's structures. The periodic images of each stage's fitted dipole are removed by this study's own model of layered dielectrics. Every functional's start, top and end were solved with a search for lower electronic states. This is one step at one site of one model, and another mechanism can be lower. The energies have no vibrations, tunnelling or temperature.", "known_errors": "Against 10 measured activation energies of H₂'s reaction with dangling bonds and of the H's loss, with zero-point terms, HSE06 was 0.35 eV off on average (16% of their size). That missed our marks, but beat predicting no change between like cases. The others' mean misses were: HISS 0.36 eV (17%), r²SCAN 0.39 eV (18%). At the Si and Ge of a channel, its barriers counted from H₂ in the gas were on average 0.33 eV too low (21%), and its energies to free an H atom 0.48 eV too high (18%). Some of the measured barriers count from H₂ dissolved in the oxide, which could move that first error by 0.1 eV (6%) either way. Those are all in Si, SiGe, SiC or SiO₂, and no other material's, passivant's or step's energy was checked. In 162 cases drawn at random, a wider search from another seed found a top over 0.1 eV lower in r²SCAN for 11, by up to 1.05 eV (65% of its barrier). In 124 cases, VASP's r²SCAN barrier on the same structures differed by 0.01 eV on average (0.9%). A site alone was relaxed once from the clean stack's structure, with no search for lower forms. ", "conventions": "The reaction energy is the end's less the start's. Each is this route's own local minimum, with the reactants or the products side by side, and their lowest form can lie well under it. Atoms keep their numbers in the clean stack, but for added ones and the site's own H, which follow those, and z runs across the layers. Each near atom is given in one periodic image, so a bond may cross the cell's edge. An IAO charge is an atom's charge in our DFT code's intrinsic atomic orbitals.", "bonds_in_HSE06": {"broken": ["Cl209–H210"], "formed": ["Si102–Cl209"]}, "barrier_eV": {"HSE06": 1.68, "HISS": 1.74, "LC-ωPBE": 1.85, "r²SCAN": 1.61, "r²SCAN+rVV10": 1.59, "RPBE": 1.76}, "reverse_barrier_eV": {"HSE06": 0.39, "HISS": 0.51, "LC-ωPBE": 0.63, "r²SCAN": 0.28, "r²SCAN+rVV10": 0.28, "RPBE": 0.28}, "reaction_energy_eV": {"HSE06": 1.29, "HISS": 1.24, "LC-ωPBE": 1.21, "r²SCAN": 1.33, "r²SCAN+rVV10": 1.31, "RPBE": 1.48}, "eV over the neutral dangling bond alone and HCl in the gas": {"start": {"HSE06": 0.23, "HISS": 0.17, "LC-ωPBE": 0.22, "r²SCAN": -0.02, "r²SCAN+rVV10": -0.29, "RPBE": 0.65}, "top": {"HSE06": 1.91, "HISS": 1.91, "LC-ωPBE": 2.07, "r²SCAN": 1.59, "r²SCAN+rVV10": 1.3, "RPBE": 2.41}, "end": {"HSE06": 1.52, "HISS": 1.41, "LC-ωPBE": 1.43, "r²SCAN": 1.31, "r²SCAN+rVV10": 1.02, "RPBE": 2.13}}, "eV over the neutral passivated site alone and a free H atom": {"start": {"HSE06": -1.27, "HISS": -1.22, "LC-ωPBE": -1.18, "r²SCAN": -1.41, "r²SCAN+rVV10": -1.47, "RPBE": -1.38}, "top": {"HSE06": 0.41, "HISS": 0.52, "LC-ωPBE": 0.66, "r²SCAN": 0.19, "r²SCAN+rVV10": 0.12, "RPBE": 0.38}, "end": {"HSE06": 0.02, "HISS": 0.02, "LC-ωPBE": 0.03, "r²SCAN": -0.08, "r²SCAN+rVV10": -0.16, "RPBE": 0.1}}, "reaction_energy_between_the_separated_parts_eV": {"HSE06": 1.5, "HISS": 1.39, "LC-ωPBE": 1.4, "r²SCAN": 1.4, "r²SCAN+rVV10": 1.18, "RPBE": 2.02}, "agreement_of_the_functionals": {"spread_of_the_barrier": "0.26 eV, or 15% of HSE06's barrier", "all_give_the_reaction_energy_one_sign": true}, "paths": {"HSE06": {"distance_along_it_angstrom": [0.0, 1.29, 2.78, 4.14, 5.4, 6.72, 8.13], "uncorrected_energy_eV": [0.0, 0.1, 0.39, 0.81, 1.68, 1.32, 1.29], "lengths_angstrom": {"Si102–Cl209": [6.23, 5.36, 4.22, 3.11, 2.23, 2.08, 2.08], "Cl209–H210": [1.29, 1.29, 1.29, 1.28, 1.67, 3.09, 4.41]}}, "r²SCAN": {"distance_along_it_angstrom": [0.0, 1.52, 2.72, 4.08, 5.43, 6.83, 8.48], "uncorrected_energy_eV": [0.0, 0.12, 0.37, 0.8, 1.61, 1.35, 1.33], "lengths_angstrom": {"Si102–Cl209": [6.23, 5.21, 4.31, 3.2, 2.25, 2.09, 2.09], "Cl209–H210": [1.29, 1.29, 1.29, 1.28, 1.68, 3.18, 4.7]}}}, "hydrogen's_vibrations_in_r²SCAN": {"moving_atoms_with_all_others_held": ["H210"], "harmonic_modes_per_cm": {"start": [371, 521, 2686], "top": ["545i", 276, 455], "end": [94, 126, 220]}, "zero_point_energy_to_add_eV": {"barrier": {"H": -0.177, "D": -0.125}, "reverse_barrier": {"H": 0.018, "D": 0.013}, "reaction_energy": {"H": -0.195, "D": -0.138}}}, "rates": {"about": "Estimates as (kT/h) exp(−barrier/kT), with any zero-point term above, and with no entropy or tunnelling. They are for atoms that already lie as at that end, so the supply of a reactant isn't in them. A barrier under 0.15 eV has none, nor has a path with no top between its ends, or an end that is held or that lies over a dip. The isotope ratio is from the harmonic partition functions of the modes above. An error of 0.1 eV is a factor of 18 at 125 °C, and of 6 at 400 °C.", "forward at 125 °C": {"log10_per_second": {"HSE06": -6.1, "HISS": -6.9, "LC-ωPBE": -8.3, "r²SCAN": -5.2, "r²SCAN+rVV10": -5.0, "RPBE": -7.1}, "spread_in_decades": 3.3, "rate_over_that_with_D_for_every_moving_H": 4.3}, "forward at 400 °C": {"log10_per_second": {"HSE06": 1.9, "HISS": 1.4, "LC-ωPBE": 0.6, "r²SCAN": 2.4, "r²SCAN+rVV10": 2.6, "RPBE": 1.3}, "spread_in_decades": 2.0, "rate_over_that_with_D_for_every_moving_H": 2.4}, "reverse at 125 °C": {"log10_per_second": {"HSE06": 7.8, "HISS": 6.2, "LC-ωPBE": 4.7, "r²SCAN": 9.1, "r²SCAN+rVV10": 9.1, "RPBE": 9.1}, "spread_in_decades": 4.4, "rate_over_that_with_D_for_every_moving_H": 1.3}, "reverse at 400 °C": {"log10_per_second": {"HSE06": 10.1, "HISS": 9.2, "LC-ωPBE": 8.3, "r²SCAN": 10.9, "r²SCAN+rVV10": 10.9, "RPBE": 10.9}, "spread_in_decades": 2.6, "rate_over_that_with_D_for_every_moving_H": 1.4}}, "electrons_in_HSE06": {"gap of Si₀.₇₅Ge₀.₂₅, eV": 0.91, "start": {"iao_charges": {"Cl209": -0.23, "H210": 0.23, "Si102": -0.09}, "hirshfeld_spins": {"Si102": 0.57}, "localised orbitals over the valence edge of Si₀.₇₅Ge₀.₂₅": [{"eV": 1.14, "spin": "down", "filling": 0.0, "largest_shares": {"Si102": 0.26}}]}, "top": {"iao_charges": {"Cl209": -0.16, "H210": 0.0, "Si102": 0.11}, "hirshfeld_spins": {"H210": 0.46, "Si102": 0.18, "Cl209": 0.15}, "localised orbitals over the valence edge of Si₀.₇₅Ge₀.₂₅": [{"eV": -0.52, "spin": "up", "filling": 1.0, "largest_shares": {"H210": 0.28, "Si102": 0.12, "Cl209": 0.12}}]}, "end": {"iao_charges": {"Cl209": -0.24, "H210": 0.01, "Si102": 0.23}, "hirshfeld_spins": {"H210": 0.87}, "localised orbitals over the valence edge of Si₀.₇₅Ge₀.₂₅": [{"eV": -3.37, "spin": "up", "filling": 1.0, "largest_shares": {"H210": 0.33}}, {"eV": -3.36, "spin": "up", "filling": 1.0, "largest_shares": {"H210": 0.48}}]}}, "ends_in_HSE06": {"start": [{"atom": "Cl209", "bonds_angstrom": {"H210": 1.29}}, {"atom": "H210", "bonds_angstrom": {"Cl209": 1.29}}, {"atom": "Si102", "bonds_angstrom": {"Si94": 2.317, "Si97": 2.336, "Ge91": 2.356}, "bond_angles_degrees": [108.4, 108.5, 113.0]}], "end": [{"atom": "Cl209", "bonds_angstrom": {"Si102": 2.079}}, {"atom": "H210", "bonds_angstrom": {}}, {"atom": "Si102", "bonds_angstrom": {"Cl209": 2.079, "Si97": 2.339, "Si94": 2.345, "Ge91": 2.375}, "bond_angles_degrees": [86.5, 109.0, 109.8, 112.9, 113.3, 123.8]}]}, "near_atoms_in_HSE06_angstrom": {"start": {"H210": [0.87, 0.54, 1.68], "Cl209": [-0.12, 0.08, 2.36], "O177": [1.76, -1.7, 0.17], "O166": [2.61, 0.65, 0.98], "O191": [-0.28, 2.11, -1.56], "Si125": [-1.85, 1.7, -1.39], "O152": [-2.24, 0.14, -1.69], "Si124": [2.91, -0.98, 1.03], "O173": [-0.54, -3.05, 0.04], "Si138": [1.04, -3.03, -0.37], "O193": [-3.07, 0.32, 2.14], "Si137": [-2.89, 1.85, 1.65], "Si102": [0.12, -0.63, -3.83], "O197": [1.25, -3.02, -1.96], "O114": [2.83, -1.61, 2.5], "Si126": [3.37, 1.81, 1.83], "Si97": [1.73, -2.24, -3.29], "O147": [2.36, 2.44, 2.91], "O153": [-2.17, 2.69, 2.83], "H115": [3.1, -1.11, 3.28], "O108": [3.24, -1.62, -3.3], "Ge91": [1.19, 1.14, -4.96], "O194": [-1.24, 1.57, 5.05], "Si94": [-1.53, -1.64, -5.1], "O107": [2.0, -3.38, -4.41]}, "top, those over 0.1 Å from the start": {"H210": [0.0, 0.0, 0.0], "Cl209": [0.2, -0.4, -1.61], "O177": [1.77, -1.88, 0.33], "O191": [-0.48, 2.31, -1.67], "Si125": [-2.01, 1.82, -1.41], "O152": [-2.53, 0.3, -1.72], "Si124": [2.84, -1.03, 1.17], "O173": [-0.49, -3.21, -0.01], "Si138": [1.1, -3.15, -0.36], "O193": [-2.89, 0.29, 2.15], "Si102": [0.22, -0.76, -3.81], "O197": [1.42, -3.13, -1.94], "O114": [2.66, -1.55, 2.68], "Si97": [1.84, -2.38, -3.3], "O147": [2.36, 2.34, 2.99], "H115": [3.06, -1.06, 3.41], "O108": [3.31, -1.69, -3.34], "O107": [2.1, -3.51, -4.42]}, "end, those over 0.1 Å from the start": {"H210": [0.02, -0.08, 2.62], "Cl209": [0.2, -0.4, -1.77], "O177": [1.72, -1.82, 0.28], "O191": [-0.47, 2.32, -1.64], "Si125": [-2.0, 1.81, -1.41], "O152": [-2.52, 0.29, -1.71], "Si124": [2.82, -1.01, 1.13], "O173": [-0.52, -3.19, -0.04], "Si138": [1.08, -3.12, -0.38], "O193": [-2.92, 0.28, 2.14], "Si102": [0.25, -0.78, -3.81], "O197": [1.43, -3.14, -1.96], "O114": [2.63, -1.53, 2.64], "Si97": [1.86, -2.41, -3.33], "O147": [2.35, 2.36, 2.96], "H115": [3.04, -1.06, 3.37], "O108": [3.33, -1.72, -3.36], "O107": [2.13, -3.55, -4.44]}}, "other_routes_in_r²SCAN": ["Its top lies 0.54 eV under the given one's, and in it Si94–Si102 also breaks."], "run_times": ["r²SCAN relaxation in our DFT code (208 atoms): 37 s on 16 vCPUs (AMD EPYC).", "r²SCAN single point with a search for lower states in our DFT code, 3 runs (207 to 208 atoms): 97 to 191 s each on 16 vCPUs (AMD EPYC, Intel Xeon).", "sketches of the reaction's routes from a model of springs: 4 s on 2 vCPUs (AMD EPYC).", "searches for saddles and their ends with a learned potential, and not DFT (209 atoms): 29 s on one shared H100.", "r²SCAN single point in our DFT code, 2 runs (209 atoms): 78 to 134 s each on 16 vCPUs (AMD EPYC 9755, Intel Xeon).", "r²SCAN relaxation of a reaction's end in our DFT code, 7 runs (207 to 209 atoms): 149 to 748 s each on 16 vCPUs (AMD EPYC, AMD EPYC 9755, Intel Xeon, Intel Xeon Platinum 8488C).", "r²SCAN elastic band in our DFT code, 3 runs (209 atoms): 2,106 to 3,411 s each on 16 vCPUs (AMD EPYC, AMD EPYC 9755, Intel Xeon).", "r²SCAN single point with a search for lower states in our DFT code, 3 runs (209 atoms): 12 to 13 s each on one H100.", "r²SCAN relaxation of a reaction's end in our DFT code (208 atoms): 10 s on one H100.", "HSE06 relaxation in our DFT code (208 atoms): 221 s on 16 vCPUs (AMD EPYC).", "HSE06 single point with a search for lower states in our DFT code, 6 runs (207 to 209 atoms): 30 to 34 s each on one H100.", "HSE06 relaxation of a reaction's end in our DFT code (209 atoms): 741 s on 16 vCPUs (Intel Xeon).", "HSE06 relaxation of a reaction's end in our DFT code, 2 runs (208 to 209 atoms): 16 to 22 s each on one H100.", "HSE06 elastic band in our DFT code (209 atoms): 174 s on one H100.", "HSE06 relaxation of a reaction's end in our DFT code (207 atoms): 23 s on one H200.", "HISS single point with a search for lower states in our DFT code, 4 runs (208 to 209 atoms): 44 to 47 s each on one H100.", "HISS single point with a search for lower states in our DFT code, 2 runs (207 to 208 atoms): 44 to 58 s each on one H200.", "RPBE single point with a search for lower states in our DFT code, 3 runs (209 atoms): 12 s each on one H100.", "RPBE single point with a search for lower states in our DFT code, 3 runs (207 to 208 atoms): 51 to 197 s each on 16 vCPUs (AMD EPYC, Intel Xeon).", "r²SCAN+rVV10 single point with a search for lower states in our DFT code, 4 runs (208 to 209 atoms): 10 to 14 s each on one H100.", "r²SCAN+rVV10 single point with a search for lower states in our DFT code, 2 runs (207 to 208 atoms): 75 to 147 s each on 16 vCPUs (AMD EPYC, Intel Xeon).", "LC-ωPBE single point with a search for lower states in our DFT code, 4 runs (208 to 209 atoms): 63 to 69 s each on one H100.", "LC-ωPBE single point with a search for lower states in our DFT code, 2 runs (207 to 208 atoms): 60 to 63 s each on one H200.", "r²SCAN displacements of hydrogen in our DFT code, 3 runs (209 atoms): 433 to 483 s each on 16 vCPUs (AMD EPYC 9755, Intel Xeon 6975P-C)."]}